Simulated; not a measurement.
{"formula": "Bi4Ti3O12", "space_group": "Pc", "property": "point defect", "of": {"defect": "Cl on O's site", "site": ["O", "2a", 0.2183, 0.3041, 0.1861]}, "method": {"name": "r²SCAN supercell at one k-point, searched from several starting structures in PBEsol, relaxed in VASP, given its energies by single points in our DFT code, corrected for its size, and set against HSE06's band edges", "program": "VASP 6.6.1 for the supercells' structures, with our DFT code for their energies, our DFT code for the band edges and the permittivity, and pydefect 0.10.1 for the correction", "known_error": "Twenty donors' levels were 0.15 eV from measured ones on average, but the seven deeper than 0.1 eV were 0.4 off and the worst 1.4; formation energies were 0.5 eV off for Schottky and Frenkel pairs, nearly all in halides, and a like calculation of neutral oxygen vacancies was 0.8 eV off. All those tests but the oxygen vacancies' had VASP's energies for the supercells, and not our DFT code's. The cells weren't relaxed again in our DFT code, which would usually change the energies only slightly. A capture's relaxation and emission peak are more sensitive to that."}, "notes": ["Only the nearest neighbours are listed, so longer bonds may be left out. In such a compound of Bi and Ti, HSE06's gap may be too wide as well as too narrow, and the levels' depths err with it. The edges' error also passes into the formation energies of charged states, and of those with a shallow or localised carrier.", "The remaining notes are on the crystal's structure and ground state.", "With spin–orbit coupling a gap in r²SCAN is usually too narrow, so it needn't be nearer the real one than the gap without."], "caution": "Some of these results are doubtful; see the notes after them.", "values": {"host_band_gap_eV": 3.83, "stable_charges": [1, 0], "further_charges_may_be_stable": true, "transition_levels": [{"charges": "+1/0", "above_valence_band_eV": 3.32, "below_conduction_band_eV": 0.51}], "formation_energy_with_fermi_level_at_valence_band_top_eV": {"+1": -0.86, "0": 2.46}, "formation_energy_with_fermi_level_in_mid_gap_eV": 1.06, "growth_for_these_energies": {"favours_the_defect": "most", "chemical_potentials_from_elements_at_0_K_eV": {"Cl": -2.0, "O": -2.25}, "in_equilibrium_with": ["elemental Bi", "solid Bi₂Ti₄O₁₁ from the Materials Project", "solid BiOCl from the Materials Project"]}, "unpaired_electrons": {"+1": 0, "0": 1}, "capture_of_a_carrier": {"charge_before": 0, "captures": "hole", "zero_phonon_line_eV": 3.32, "relaxation_energy_eV": 0.4, "mean_phonon_energy_meV": 62, "huang_rhys_factor": null, "classical_barrier_to_nonradiative_capture_eV": null, "emission_peak_if_radiative_eV": 2.92, "emission_width_at_300_K_eV": 0.41}}, "structure": {"cell": {"a": 16.789, "b": 5.41, "c": 5.464, "beta": 99.33}, "sites": [["Bi", "2a", 0, 0.227, 0], ["Bi", "2a", 0.154, 0.2712, 0.5815], ["Bi", "2a", 0.4459, 0.2464, 0.7437], ["Bi", "2a", 0.7114, 0.25, 0.8803], ["Ti", "2a", 0.3225, 0.2508, 0.2317], ["Ti", "2a", 0.5814, 0.2524, 0.3573], ["Ti", "2a", 0.8346, 0.252, 0.49], ["O", "2a", 0.0782, 0.4896, 0.8176], ["O", "2a", 0.0784, 0.01, 0.3177], ["O", "2a", 0.2183, 0.3041, 0.1861], ["O", "2a", 0.3347, 0.0352, 0.5378], ["O", "2a", 0.3584, 0.4838, 1.0006], ["O", "2a", 0.4656, 0.1856, 0.348], ["O", "2a", 0.5661, 0.4633, 0.6677], ["O", "2a", 0.6004, 0.0267, 0.1244], ["O", "2a", 0.6983, 0.3229, 0.4671], ["O", "2a", 0.8001, 0.0282, 0.2177], ["O", "2a", 0.8276, 0.4515, 0.8026], ["O", "2a", 0.9397, 0.191, 0.5527]], "relaxed_in": "r²SCAN", "starting_structure": "a calculated one from the Materials Project"}, "ground_state": {"method": "r²SCAN", "program": "our DFT code", "energy_above_hull_meV_per_atom": 0, "magnetic_order": "none"}, "notes_on_the_results": {"notes": ["Charges from +1 to −1 were calculated, in a supercell of 152 atoms whose images lie 10.9 Å apart. There, at one mean-value k-point, away from Γ, VASP relaxed eleven defect structures with PBEsol, and then, with r²SCAN, the best at each charge that the defect held. A relaxation stops, often at its first step in the second functional, once it is predicted to gain under 4 meV more in the first or 8 meV in the second, and that gain is counted. One that runs out of steps may have up to 50 meV left. The size correction (after Kumagai and Oba) uses a static permittivity of 51 to 102 by axis. Of three sites it is on the one that is lowest at a charge of +1, by 1.16 and 1.25 eV in PBEsol. Its other charges were started only there, and on another site its levels may differ. Of the twelve sites that O has, only three were calculated.", "Aligned by the mean electrostatic potential, HSE06's valence-band top lies 0.55 eV below r²SCAN's, and its conduction-band bottom 0.50 eV above r²SCAN's, whose gap is 2.77 eV with the supercell's settings. These values leave out spin–orbit coupling, which narrows the ground state's gap by 0.13 eV. Unless it is said below, a deep level stays put while those edges move, so its depth changes by that edge's shift.", "The formation energies and levels are from single points in our DFT code with r²SCAN, at the same k-point, on the structures that VASP relaxed: the perfect cell's and the defect's at charges of +1, 0 and −1, and also as the trapped electron distorts it. The elements' energies are our DFT code's too, as the chemical potentials are. The structures, the spins, the orbitals that decide which states count and the relaxation that follows a capture are VASP's. So are r²SCAN's own gap and band edges above, and the energy by which the perfect crystal traps a carrier, which therefore compares only roughly with the energies here.", "At a charge of +1, it has 1 Ti at 2.36 Å and 1 Bi at 2.86 Å, where O had 1 Ti at 1.75 Å and 1 Bi at 2.56 Å, and lies 0.3 Å off the site. At a charge of 0, with one unpaired electron and 36% of the atoms' spin on two Ti, it has 1 Ti at 2.36 Å and 1 Bi at 2.86 Å, where O had 1 Ti at 1.75 Å and 1 Bi at 2.56 Å, and lies 0.3 Å off the site.", "At a charge of 0 the defect can capture a hole from the valence-band top, which frees 3.32 eV. The atoms then move, and give 0.40 eV to phonons, so the emission peaks at 2.92 eV. Of that relaxation, 0.18 eV is the correction for the cell's size, mostly for the ions' polarisation beyond it. The motion and its forces are only those within the cell. By the forces that set off that motion, the phonons' mean energy is 62 meV. That makes the band 0.37 eV wide at half its height in the cold, and 0.41 eV at 300 K. The classical barrier to capture and the Huang–Rhys factor are too sensitive to the small forces that were left on the initial structure to be given. Any error in HSE06's gap passes into these energies. Stiff modes rule the phonons' mean energy, so a Huang–Rhys factor made from it would be a lower bound. The hole is taken from its band's edge, though by this method it first traps itself in this crystal, by 0.35 eV, which would lower the zero-phonon line by as much. In our tests in GaN, this method's emission peaks were 0.15 to 0.9 eV too low.", "At a charge of −1 the extra electrons spread widely from each of the search's usual starting structures that settled in PBEsol, whose conduction band lies too low. So three distorted starting structures were relaxed again at a k-point where that band lies 0.23 eV higher. None gave a settled structure with those electrons localised in the gap. A DX centre isn't ruled out.", "These numbers aren't settled, and are only for information. With the Fermi level at the valence-band top, the formation energy came out at 7.11 eV at a charge of −1.", "Cl₂ and O₂ are taken as no richer than at 1000 K and 1 bar, and all else is at 0 K. With the Fermi level less than 0.86 eV above the valence-band top its energy is below zero, so it would form until it had pushed the Fermi level back. The supercell's shape and volume were held, and the strain around this Cl reaches its images, so the formation energies may be too high or too low.", "The remaining notes are on the crystal's structure and ground state.", "The ground state's band edges weren't searched for again with spin–orbit coupling, so its gap with that may be too wide.", "Without spin–orbit coupling, a wide gap in r²SCAN of an oxide of Bi is typically within about 10% of the measured edge of absorption."]}, "run_times": {"this_property": ["Our DFT code, r²SCAN single point, 6 runs: from 41 s (38 atoms, 24 k-points) to 12 min (152 atoms, 1 k-point, spin-polarised) on 4 vCPUs, summing to 30 min.", "Our DFT code, HSE06 single point with band energies (38 atoms, 30 k-points, bands at 4 k-points): 5.2 min on 32 vCPUs (AMD EPYC).", "Our DFT code, r²SCAN single point with band energies (38 atoms, 50 k-points, bands at 4 k-points): 23 s on 16 vCPUs (AMD EPYC).", "Our DFT code, r²SCAN single point with band energies (38 atoms, 50 k-points, bands at 14 k-points): 3.5 min on 4 vCPUs (Intel Xeon).", "Our DFT code, r²SCAN DFPT Γ-point phonons, permittivity and Born charges with their ground state (38 atoms, 40 k-points, further k-points of its own for the field's response): 6.8 min on 16 vCPUs (AMD EPYC).", "Our DFT code, r²SCAN DFPT Γ-point phonons with their ground state (38 atoms, 120 k-points): 25 min on 16 vCPUs (AMD EPYC).", "pydefect, finite-size charge corrections, 18 runs: 2 to 6 s each on 4 vCPUs, summing to 60 s.", "Its runs, timed or not, include those on the perfect crystal, and any on an element, but not those behind its hull of competing phases."]}}